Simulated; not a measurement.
{"formula": "Ca2Ta2VO8", "space_group": "C2/c", "property": "relaxed structure and formation energy", "method": {"name": "r²SCAN+U (U = 1 eV on V)", "program": "dft", "known_error": "On oxides and halides with a U in our tests, it missed measured formation enthalpies by 0.03 eV per atom and volumes by 1% on average. Its competing phases and elements may have used any of our builds. Put on one zero, their energies agreed within 0.13 meV per atom in nine of ten, but about one magnetic run in fifty ended in another state."}, "notes": ["A learned potential took the relaxation's first steps, and DFT finished it. No distortion of lower symmetry was looked for, except any that an order of spins or orbitals brings, so the crystal may be unstable against one.", "The values with spin–orbit coupling rest on a further run, with no atom moved and the spins started along c. All the others leave it out.", "The hull is built from a list of measured and predicted phases of these elements, in the same method. Most of those were relaxed by a learned potential and then loosely by DFT, which in a few left the potential's cell as it was.", "The energies of the metals with a U, and of O₂, F₂ and Cl₂, each have a shift that is fitted to measured formation enthalpies.", "A label such as O1 counts that element's sites, in the structure's order.", "The formation energy is relative to fcc Ca, bcc Ta, V's fitted energy and O₂'s fitted energy.", "In our tests on oxides, the gap in r²SCAN with a U missed measured ones by 0.5 eV on average, and was about as often too wide as too narrow.", "r²SCAN+U can choose the wrong magnetic order, or give one to a crystal that really has none."], "caution": "Some of these results are doubtful; see the notes after them.", "values": {"formation_energy_eV_per_atom": -3.131, "energy_above_hull_meV_per_atom": 95, "band_gap_eV": 1.88, "gap_is_direct": false, "least_direct_gap_eV": 1.91, "density_g_per_cm3": 6.44, "volume_Å3_per_atom": 12.31, "magnetic_order": "antiferromagnetic", "kind_of_order_is_decided_in_this_method": true, "net_moment_μB_per_formula_unit": 0.0, "formation_energy_with_spin_orbit_eV_per_atom": -3.129, "band_gap_with_spin_orbit_eV": 1.86, "dimensions_of_bonding": 3, "is_polar": false, "nearest_neighbours_Å": {"Ta–O": 1.86, "V–O": 2.14, "Ca–O": 2.2}, "neighbours": {"Ca": "8 O at 2.20 to 2.96 Å [1 more O at 3.31 Å]", "Ta": "6 O at 1.86 to 2.26 Å [TaO₆ octahedron, uneven bonds, angles 70 to 106°]", "V": "6 O (2 at 2.14, 2 at 2.19 and 2 at 2.21 Å) [VO₆ octahedron, angles 78 to 98°]", "O1": "1 Ta at 1.86 Å and 2 V at 2.14 and 2.21 Å", "O2": "2 Ta at 2.00 and 2.10 Å, 1 V at 2.19 Å and 1 Ca at 2.96 Å", "O3": "2 Ta at 2.02 and 2.26 Å and 4 Ca (1 at 2.22 and 3 at 2.58 to 2.91 Å)", "O4": "1 Ta at 1.90 Å and 3 Ca (1 at 2.20, 1 at 2.22 and 1 at 2.34 Å)"}, "shortest_distances_of_other_pairs_Å": {"V–V": 3.15, "Ca–Ca": 3.24, "Ta–Ta": 3.31, "Ca–Ta": 3.35, "Ta–V": 3.65, "Ca–V": 3.91}, "lowest_mixture_of_other_formulas": [{"formula": "Ca2TaVO6", "space_group": "P2_1/c", "share_of_atoms": 0.513, "formation_energy_eV_per_atom": -3.241, "structure_is_from": "Alexandria"}, {"formula": "CaTa2O6", "space_group": "Pnma", "share_of_atoms": 0.462, "formation_energy_eV_per_atom": -3.389, "structure_is_from": "the Materials Project"}, {"formula": "V", "share_of_atoms": 0.026}], "energy_above_that_mixture_meV_per_atom": 95}, "structure": {"cell": {"a": 18.749, "b": 6.277, "c": 5.441, "beta": 90.88}, "sites": [["Ca", "8f", 0.2079, 0.1807, 0.2454], ["Ta", "8f", 0.1114, 0.3504, 0.7615], ["V", "4e", 0, 0.1267, 0.25], ["O", "8f", 0.0575, 0.1473, 0.5918], ["O", "8f", 0.0694, 0.3732, 0.0968], ["O", "8f", 0.1816, 0.4419, 0.5047], ["O", "8f", 0.1845, 0.1514, 0.8457]], "relaxed_in": "r²SCAN+U (U = 1 eV on V)", "before_relaxation": {"source": "a calculated one from the Materials Project", "space_group": "C2/c", "cell": {"a": 19.117, "b": 6.336, "c": 5.527, "beta": 91.5}, "sites": [["Ca", "8f", 0.2084, 0.1808, 0.2434], ["Ta", "8f", 0.1123, 0.3506, 0.7591], ["V", "4e", 0, 0.1339, 0.25], ["O", "8f", 0.0575, 0.1462, 0.5971], ["O", "8f", 0.0709, 0.3744, 0.0919], ["O", "8f", 0.1811, 0.438, 0.5023], ["O", "8f", 0.1852, 0.1523, 0.8451]]}}, "notes_on_the_results": {"notes": ["Through its 8 O, Ca shares faces with 3 Ca and 3 Ta, edges with 3 Ca, and corners with 2 Ca, 4 Ta and 1 V. Through its 6 O, Ta shares faces with 3 Ca, edges with 2 Ta, and corners with 4 Ca and 4 V. Through its 6 O, V shares edges with 2 V, and corners with 2 Ca and 8 Ta.", "No other structure of this formula was found to lie lower.", "The lowest calculated mixture of competing phases rests on the fitted energy of V, with which that metal's compounds are usually off by 0.1 eV for each of its atoms, and seldom by over 0.3. Alloys and other metal-rich compounds of V are left out in r²SCAN+U, and one of them might lower the mixture.", "Occupations of the d shells' natural orbitals, out of 1 for each spin, with U = 1 eV on V: V, majority 0.97 × 2, 0.96, 0.14, 0.13 and minority 0.12, 0.11, 0.04 × 2, 0.03.", "The band gap is indirect, from the zone-boundary point k = (0.5, 0.5, −0.5) to a point near k = (0.33, 0.07, −0.34). The least direct gap lies at a point near k = (0.01, 0.46, 0.43). Here k is in the reciprocal axes of the conventional cell."]}, "run_times": {"relaxation_and_ground_state": ["The learned potential PET-OMat, first guess at the structure, which DFT may not use (26 atoms): 12 s on 4 vCPUs (AMD EPYC).", "r²SCAN+U single point, 13 runs (spin-polarised): from 10 s (52 atoms, 12 k-points, light settings) to 49 s (26 atoms, 120 k-points) on 16 vCPUs (AMD EPYC), summing to 4.7 min.", "r²SCAN+U single point, 5 runs (26 atoms, light settings): from 15 s (25 k-points) to 26 s (25 k-points, spin-polarised) on 4 vCPUs (AMD EPYC), summing to 1.7 min.", "r²SCAN+U relaxation, 3 runs (spin-polarised): from 23 s (26 atoms, 36 k-points, 7 steps) to 29 s (52 atoms, 16 k-points, 6 steps) on 16 vCPUs (AMD EPYC), summing to 79 s.", "r²SCAN+U single point with band energies, 4 runs (26 atoms, spin-polarised): from 16 s (25 k-points, bands at 14 k-points) to 68 s (120 k-points, bands at 76 k-points) on 16 vCPUs (AMD EPYC), summing to 2.8 min.", "r²SCAN+U+SOC single point with band energies (26 atoms, 25 k-points, bands at 14 k-points): 42 s on 16 vCPUs (AMD EPYC).", "Together these used 2.7 vCPU-hours."]}}